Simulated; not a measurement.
{"formula": "ZrPtSn", "space_group": "F-43m", "property": "dielectric response", "method": {"name": "r²SCAN perturbation theory, at 0 K", "program": "dft", "known_error": "In our tests against measurements, in r²SCAN, electronic permittivities over 5, in transition metals' compounds, were typically 16% too high (12 crystals), and static ones under 20 in those compounds were 13% off (10, mostly measured at room temperature)."}, "notes": ["In our tests on crystals that have gaps under 1.5 eV and no Pb or Bi, the electronic permittivity was up to 40% off.", "The indices and the reflectance, at normal incidence, hold well below the gap and above the vibrations, and the polarisability is by Clausius and Mossotti's relation.", "The listed frequencies are harmonic, at Γ and transverse, with each degenerate set given once. Stability away from Γ wasn't calculated.", "The static permittivity is for a cell that keeps its shape, so it leaves out any part from a piezoelectric strain.", "The values leave out spin–orbit coupling.", "The remaining notes are on the crystal's structure and ground state.", "In an intermetallic compound, boride, carbide or silicide of a transition metal, the gap in r²SCAN can be too wide as well as too narrow.", "With spin–orbit coupling a gap in r²SCAN is usually too narrow, so it needn't be nearer the real one than the gap without."], "caution": "Some of these results are doubtful; see the notes after them.", "structure": {"cell": {"a": 6.378}, "sites": [["Zr", "4a", 0, 0, 0], ["Pt", "4c", 0.25, 0.25, 0.25], ["Sn", "4b", 0.5, 0.5, 0.5]], "relaxed_in": "r²SCAN", "starting_structure": "a calculated one from the Materials Project"}, "values": {"static_permittivity": 19.7, "electronic_permittivity": 15.6, "ionic_permittivity": 4.11, "refractive_index": 3.95, "principal_refractive_indices": [3.949, 3.949, 3.949], "birefringence": 0.0, "reflectance_below_the_gap": 0.355, "electronic_polarisability_Å3_per_formula_unit": 12.8, "static_permittivity_tensor": [[19.7, 0, 0], [0, 19.7, 0], [0, 0, 19.7]], "electronic_permittivity_tensor": [[15.6, 0, 0], [0, 15.6, 0], [0, 0, 15.6]], "born_charges_e": [{"site": "Zr", "mean": 2.58}, {"site": "Pt", "mean": -3.98}, {"site": "Sn", "mean": 1.4}], "infrared_active_frequencies_cm-1": [165, 191], "permittivity_that_each_adds": [2.29, 1.82], "other_optical_frequencies_cm-1": [], "highest_polar_longitudinal_frequency_cm-1": 206}, "ground_state": {"method": "r²SCAN", "program": "dft", "energy_above_hull_meV_per_atom": 0, "magnetic_order": "none"}, "notes_on_the_results": {"notes": ["The k-mesh may be coarse for the vibrations. It wasn't refined further, since a small error in their forces would change the static permittivity by under 4%.", "Of the 4.11 that the ions add to the mean permittivity, 2.29 comes from the vibration at 165 cm⁻¹ (kinetic energy 60% Sn and 39% Pt) and 1.82 from that at 191 cm⁻¹ (77% Zr, 12% Pt and 10% Sn). The polar vibrations' mean frequency, weighted by what each adds and taken over inverse squares, is 175 cm⁻¹.", "The lowest optical vibration's kinetic energy is 60% Sn and 39% Pt, and the highest one's 77% Zr, 12% Pt and 10% Sn."]}, "run_times": {"this_property": ["r²SCAN DFPT Γ-point phonons, permittivity and Born charges with their ground state (3 atoms, 6×6×6 k-mesh, further k-points of its own for the field's response): 18 s on 4 vCPUs (AMD EPYC)."]}}